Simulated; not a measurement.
{"formula": "Y2MgNi2", "space_group": "P4/mbm", "property": "Bader charges", "method": {"name": "r²SCAN, with Bader's analysis of the density", "program": "our DFT code", "known_error": "In our tests on over 100 crystals, our DFT code's and VASP's mean charges of an element differed by 0.01 e in the median, and by about 0.3 e at most, in perchlorates, where our DFT code's match a calculation with all the electrons."}, "notes": ["A Bader charge is not an oxidation state: in a salt it's usually smaller, and in an alloy it also counts how the atoms share the space.", "Our own script averages the atoms' charges, and gives any maximum of the density on a bond between two like atoms of a non-metal or metalloid to those atoms.", "Electrons between the atoms, as in an electride, count as an atom's unless the density has a maximum there."], "structure": {"cell": {"a": 7.335, "c": 3.754}, "sites": [["Y", "4g", 0.1755, 0.6755, 0], ["Mg", "2b", 0, 0, 0.5], ["Ni", "4h", 0.3834, 0.8834, 0.5]], "relaxed_in": "r²SCAN", "starting_structure": "a calculated one from the Materials Project"}, "values": {"mean_charges_e": {"Y": 1.47, "Mg": 0.91, "Ni": -1.92}, "mean_basin_volumes_Å3": {"Y": 17.0, "Mg": 12.7, "Ni": 27.1}}, "ground_state": {"method": "r²SCAN", "program": "our DFT code", "energy_above_hull_meV_per_atom": 5, "magnetic_order": "none"}, "run_times": {"this_property": ["Our DFT code, r²SCAN single point with Bader charges (10 atoms, 448 k-points): 30 s on 4 vCPUs (AMD EPYC)."]}}